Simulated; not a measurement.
{"series": "Ions by the loss of H from SiH₃₋ₙ(OEt)ₙ, in the gas", "what_changes": "the number of H ligands that OEt replaces, n", "about": "These values are gathered from the members' own records, and the series may have further members that aren't given here. A pair of members is compared in the methods that have both. The methods disagree on it if two put it in opposite orders, each by more than any stated margin, and it's otherwise too close to tell if one is within that margin. Signs are counted likewise. A percentage is null where the mean size is within the margin. Agreement between methods doesn't show that they're right.", "quantities": [{"quantity": "the threshold at 0 K of dissociative attachment, with the electron on what is lost, in eV", "methods_and_checks": ["A threshold is the least energy that an electron has to bring for the parts at rest, with no barrier or resonance calculated, and a negative one means that the step gives out energy. Single points in PySCF, in a triple-zeta basis with diffuse functions (quadruple zeta for CCSD(T)), on ωB97X-D3(BJ) structures, with a shared spin–orbit shift and, unless the value is vertical, zero-point energy. A member may never have been made. Each ion has the lowest form that any start reached. Other isomers weren't searched for, and may lie lower. Thresholds of attachment aren't checked against measurements."], "members": [{"member": "e⁻ + SiH3 → SiH2 + H⁻", "ωB97M-V": 2.05, "PBE0-D3(BJ)": 2.45, "r²SCAN-D4": 2.54, "B2GP-PLYP-D3(BJ)": 2.44, "CCSD(T)": 2.21}, {"member": "e⁻ + SiH2(OEt) → SiH(OEt) + H⁻", "ωB97M-V": 1.41, "PBE0-D3(BJ)": 1.8, "r²SCAN-D4": 1.87, "B2GP-PLYP-D3(BJ)": 1.8, "CCSD(T)": 1.56}, {"member": "e⁻ + SiH(OEt)2 → Si(OEt)2 + H⁻", "ωB97M-V": 0.79, "PBE0-D3(BJ)": 1.2, "r²SCAN-D4": 1.25, "B2GP-PLYP-D3(BJ)": 1.19, "CCSD(T)": 0.96}], "agreement": {"margin": 0.05, "all methods": {"on_each_member's_sign": {"agree": 3, "disagree": 0}, "on_each_pair's_order": {"agree": 3, "disagree": 0}}, "PBE0-D3(BJ) against ωB97M-V": {"on_each_member's_sign": {"agree": 3, "disagree": 0}, "on_each_pair's_order": {"agree": 3, "disagree": 0}, "mean_difference": 0.4, "mean_absolute_difference_as_percent_of_the_mean_size": 28.2, "mean_absolute_difference_in_changes_between_members_as_percent_of_their_mean_size": 1.6}, "r²SCAN-D4 against ωB97M-V": {"on_each_member's_sign": {"agree": 3, "disagree": 0}, "on_each_pair's_order": {"agree": 3, "disagree": 0}, "mean_difference": 0.47, "mean_absolute_difference_as_percent_of_the_mean_size": 33.2, "mean_absolute_difference_in_changes_between_members_as_percent_of_their_mean_size": 2.4}, "B2GP-PLYP-D3(BJ) against ωB97M-V": {"on_each_member's_sign": {"agree": 3, "disagree": 0}, "on_each_pair's_order": {"agree": 3, "disagree": 0}, "mean_difference": 0.393, "mean_absolute_difference_as_percent_of_the_mean_size": 27.8, "mean_absolute_difference_in_changes_between_members_as_percent_of_their_mean_size": 0.8}, "CCSD(T) against ωB97M-V": {"on_each_member's_sign": {"agree": 3, "disagree": 0}, "on_each_pair's_order": {"agree": 3, "disagree": 0}, "mean_difference": 0.16, "mean_absolute_difference_as_percent_of_the_mean_size": 11.3, "mean_absolute_difference_in_changes_between_members_as_percent_of_their_mean_size": 1.6}}}, {"quantity": "the threshold at 0 K of dissociative ionisation, in eV", "methods_and_checks": ["A threshold is the least energy that an electron has to bring for the parts at rest, with no barrier or resonance calculated, and a negative one means that the step gives out energy. Single points in PySCF, in a triple-zeta basis with diffuse functions (quadruple zeta for CCSD(T)), on ωB97X-D3(BJ) structures, with a shared spin–orbit shift and, unless the value is vertical, zero-point energy. A member may never have been made. Each ion has the lowest form that any start reached. Other isomers weren't searched for, and may lie lower. The check that follows covers only the members that are marked as within it. On 16 measured thresholds of dissociative ionisation (of halomethanes, three hydrides and three carbonyls), ωB97M-V is off by a mean of 0.25 eV (2.1%), which passes the limit of 3% that was set beforehand, as do its trends."], "members": [{"member": "e⁻ + SiH3 → SiH2⁺ + H + 2 e⁻", "ωB97M-V": 11.86, "PBE0-D3(BJ)": 11.96, "r²SCAN-D4": 12.09, "B2GP-PLYP-D3(BJ)": 11.85, "CCSD(T)": 12.03}, {"member": "e⁻ + SiH2(OEt) → SiH(OEt)⁺ + H + 2 e⁻", "ωB97M-V": 10.48, "PBE0-D3(BJ)": 10.54, "r²SCAN-D4": 10.57, "B2GP-PLYP-D3(BJ)": 10.47, "CCSD(T)": 10.63}, {"member": "e⁻ + SiH(OEt)2 → Si(OEt)2⁺ + H + 2 e⁻", "ωB97M-V": 9.93, "PBE0-D3(BJ)": 9.94, "r²SCAN-D4": 9.94, "B2GP-PLYP-D3(BJ)": 9.91, "CCSD(T)": 10.08}], "agreement": {"margin": 0.05, "all methods": {"on_each_member's_sign": {"agree": 3, "disagree": 0}, "on_each_pair's_order": {"agree": 3, "disagree": 0}}, "PBE0-D3(BJ) against ωB97M-V": {"on_each_member's_sign": {"agree": 3, "disagree": 0}, "on_each_pair's_order": {"agree": 3, "disagree": 0}, "mean_difference": 0.0567, "mean_absolute_difference_as_percent_of_the_mean_size": 0.5, "mean_absolute_difference_in_changes_between_members_as_percent_of_their_mean_size": 4.7}, "r²SCAN-D4 against ωB97M-V": {"on_each_member's_sign": {"agree": 3, "disagree": 0}, "on_each_pair's_order": {"agree": 3, "disagree": 0}, "mean_difference": 0.11, "mean_absolute_difference_as_percent_of_the_mean_size": 1.0, "mean_absolute_difference_in_changes_between_members_as_percent_of_their_mean_size": 11.4}, "B2GP-PLYP-D3(BJ) against ωB97M-V": {"on_each_member's_sign": {"agree": 3, "disagree": 0}, "on_each_pair's_order": {"agree": 3, "disagree": 0}, "mean_difference": -0.0133, "mean_absolute_difference_as_percent_of_the_mean_size": 0.1, "mean_absolute_difference_in_changes_between_members_as_percent_of_their_mean_size": 0.5}, "CCSD(T) against ωB97M-V": {"on_each_member's_sign": {"agree": 3, "disagree": 0}, "on_each_pair's_order": {"agree": 3, "disagree": 0}, "mean_difference": 0.157, "mean_absolute_difference_as_percent_of_the_mean_size": 1.5, "mean_absolute_difference_in_changes_between_members_as_percent_of_their_mean_size": 1.0}}}, {"quantity": "the threshold at 0 K of dissociative attachment, with the electron on what remains, in eV", "methods_and_checks": ["A threshold is the least energy that an electron has to bring for the parts at rest, with no barrier or resonance calculated, and a negative one means that the step gives out energy. Single points in PySCF, in a triple-zeta basis with diffuse functions (quadruple zeta for CCSD(T)), on ωB97X-D3(BJ) structures, with a shared spin–orbit shift and, unless the value is vertical, zero-point energy. A member may never have been made. Each ion has the lowest form that any start reached. Other isomers weren't searched for, and may lie lower. Thresholds of attachment aren't checked against measurements."], "members": [{"member": "e⁻ + SiH3 → SiH2⁻ + H", "ωB97M-V": 1.84, "PBE0-D3(BJ)": 1.79, "r²SCAN-D4": 1.84, "B2GP-PLYP-D3(BJ)": 1.92, "CCSD(T)": 1.86}, {"member": "e⁻ + SiH2(OEt) → SiH(OEt)⁻ + H", "ωB97M-V": 1.91, "PBE0-D3(BJ)": 1.89, "r²SCAN-D4": 1.96, "B2GP-PLYP-D3(BJ)": 2.01, "CCSD(T)": 1.94}, {"member": "e⁻ + SiH(OEt)2 → Si(OEt)2⁻ + H", "ωB97M-V": 1.87, "PBE0-D3(BJ)": 1.87, "r²SCAN-D4": 1.95, "B2GP-PLYP-D3(BJ)": 1.97, "CCSD(T)": 1.91}], "agreement": {"margin": 0.05, "all methods": {"on_each_member's_sign": {"agree": 3, "disagree": 0}, "on_each_pair's_order": {"agree": 1, "disagree": 0, "too_close_to_tell": 2}}, "PBE0-D3(BJ) against ωB97M-V": {"on_each_member's_sign": {"agree": 3, "disagree": 0}, "on_each_pair's_order": {"agree": 1, "disagree": 0, "too_close_to_tell": 2}, "mean_difference": -0.0233, "mean_absolute_difference_as_percent_of_the_mean_size": 1.2, "mean_absolute_difference_in_changes_between_members_as_percent_of_their_mean_size": null}, "r²SCAN-D4 against ωB97M-V": {"on_each_member's_sign": {"agree": 3, "disagree": 0}, "on_each_pair's_order": {"agree": 1, "disagree": 0, "too_close_to_tell": 2}, "mean_difference": 0.0433, "mean_absolute_difference_as_percent_of_the_mean_size": 2.3, "mean_absolute_difference_in_changes_between_members_as_percent_of_their_mean_size": null}, "B2GP-PLYP-D3(BJ) against ωB97M-V": {"on_each_member's_sign": {"agree": 3, "disagree": 0}, "on_each_pair's_order": {"agree": 1, "disagree": 0, "too_close_to_tell": 2}, "mean_difference": 0.0933, "mean_absolute_difference_as_percent_of_the_mean_size": 5.0, "mean_absolute_difference_in_changes_between_members_as_percent_of_their_mean_size": null}, "CCSD(T) against ωB97M-V": {"on_each_member's_sign": {"agree": 3, "disagree": 0}, "on_each_pair's_order": {"agree": 1, "disagree": 0, "too_close_to_tell": 2}, "mean_difference": 0.03, "mean_absolute_difference_as_percent_of_the_mean_size": 1.6, "mean_absolute_difference_in_changes_between_members_as_percent_of_their_mean_size": null}}}]}